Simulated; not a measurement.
{"formula": "K2BiMoO4(PO4)", "space_group": "Ibca", "property": "electric field gradients and quadrupole couplings", "method": {"name": "r²SCAN", "program": "dft", "known_error": "In our tests on 74 crystals, 83 quadrupole couplings of various elements lay typically 10% from the measured ones, and within 25% four times in five, though small ones can be far off."}, "notes": ["The gradients are for atoms at rest. Vzz is the tensor's principal value of largest size. A coupling is the size of eQVzz/h, for the isotope's tabulated quadrupole moment Q (Stone, IAEA, INDC(NDS)-0833, 2021, and for Bi arXiv:2503.19488). A site's number counts its element's sites in the structure's order. The gradients are calculated with harder PAW data than usual, which can change the gradients at elements other than Bi by about a tenth.", "Spin–orbit coupling is left out, which can move the gradients at and beside Bi. In our tests it moved some heavy elements' by next to nothing, and Bi's in Bi₂Se₃ by over half.", "The remaining notes are on the crystal's structure and ground state.", "With spin–orbit coupling a gap in r²SCAN is usually too narrow, so it needn't be nearer the real one than the gap without."], "caution": "Some of these results are doubtful; see the notes after them.", "values": {"sites": {"K": {"Vzz_1e21_V_per_m2": -2.83, "asymmetry": 0.42, "isotope": "39K", "quadrupole_coupling_size_MHz": 4.12, "highest_NQR_line_MHz": 2.12}, "Bi": {"Vzz_1e21_V_per_m2": 4.87, "asymmetry": 0.38, "Vzz_axis": "at 20° to its shortest bond (to O)", "isotope": "209Bi", "quadrupole_coupling_size_MHz": 49.7, "highest_NQR_line_MHz": 8.19}, "Mo": {"Vzz_1e21_V_per_m2": 2.99, "asymmetry": 0.74, "isotope": "95Mo", "quadrupole_coupling_size_MHz": 1.59, "highest_NQR_line_MHz": 0.439}, "P": {"Vzz_1e21_V_per_m2": 1.71, "asymmetry": 0.01}, "O1": {"Vzz_1e21_V_per_m2": 1.39, "asymmetry": 0.64, "isotope": "17O", "quadrupole_coupling_size_MHz": 0.86, "highest_NQR_line_MHz": 0.241}, "O2": {"Vzz_1e21_V_per_m2": 8.39, "asymmetry": 0.32, "isotope": "17O", "quadrupole_coupling_size_MHz": 5.19, "highest_NQR_line_MHz": 1.53}, "O3": {"Vzz_1e21_V_per_m2": 3.5, "asymmetry": 0.86, "isotope": "17O", "quadrupole_coupling_size_MHz": 2.16, "highest_NQR_line_MHz": 0.586}, "O4": {"Vzz_1e21_V_per_m2": 7.27, "asymmetry": 0.5, "isotope": "17O", "quadrupole_coupling_size_MHz": 4.5, "highest_NQR_line_MHz": 1.29}}}, "structure": {"cell": {"a": 7.055, "b": 12.471, "c": 19.731}, "sites": [["K", "16f", 0.0329, 0.08, 0.1553], ["Bi", "8d", 0.25, 0.3292, 0], ["Mo", "8e", 0, 0.25, 0.3317], ["P", "8d", 0.25, 0.0724, 0], ["O", "16f", 0.0582, 0.1384, 0.7818], ["O", "16f", 0.0811, 0.15, 0.0114], ["O", "16f", 0.2032, 0.2188, 0.3825], ["O", "16f", 0.2227, 0.0005, 0.5619]], "relaxed_in": "r²SCAN", "starting_structure": "a calculated one from the Materials Project"}, "ground_state": {"method": "r²SCAN", "program": "dft", "energy_above_hull_meV_per_atom": 0, "magnetic_order": "none"}, "notes_on_the_results": {"notes": ["By Löwdin's projections, Bi's p orbital along the axis of Vzz holds 0.47 electrons, and the two across it 0.47 each on average. These counts move charge from anions to cations, so they compare only between sites with like neighbours, and to about 0.03 electron. In our tests an imbalance of under 0.2 electron followed the gradient poorly.", "Where the asymmetry is near 1, Vzz's sign and axis say little.", "The remaining notes are on the crystal's structure and ground state.", "The ground state's band edges weren't searched for again with spin–orbit coupling, so its gap with that may be too wide.", "Without spin–orbit coupling, a wide gap in r²SCAN of an oxide of Bi is typically within about 10% of the measured edge of absorption."]}, "run_times": {"this_property": ["r²SCAN single point with electric field gradients (52 atoms, 48 k-points, 800 eV cutoff): 57 s on 16 vCPUs (AMD EPYC).", "r²SCAN single point (52 atoms, 48 k-points): 42 s on 16 vCPUs (AMD EPYC).", "Together these used 26 vCPU-minutes."]}}